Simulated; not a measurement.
{"formula": "ZrTaZn4", "space_group": "F-43m", "property": "relaxed structure and formation energy", "method": {"name": "r²SCAN", "program": "dft", "known_error": "On alloys and other crystals with few anions or none in our tests, it missed measured formation enthalpies by 0.05 eV per atom and volumes by 1.5% on average. Its competing phases and elements may have used any of our builds. Put on one zero, their energies agreed within 0.13 meV per atom in nine of ten, but about one magnetic run in fifty ended in another state."}, "notes": ["A learned potential took the relaxation's first steps, and DFT finished it. No distortion of lower symmetry was looked for, except any that an order of spins or orbitals brings, so the crystal may be unstable against one.", "The values with spin–orbit coupling rest on a further run, with no atom moved and the spins started along c. All the others leave it out.", "The hull is built from a list of measured and predicted phases of these elements, in the same method. Most of those were relaxed by a learned potential and then loosely by DFT, which in a few left the potential's cell as it was.", "In our tests the cohesive energies of 22 transition metals missed by 0.4 eV per atom on average, and a compound carries its elements' errors in proportion.", "The states at the Fermi level are averaged over about 0.1 eV.", "The formation energy is relative to ω-Zr (lower in r²SCAN than its usual form), bcc Ta and hcp Zn.", "Our list of phases has no other structure of this formula, so none was compared.", "The magnetic orders were compared without spin–orbit coupling, which is strong on Ta, and can change which is lowest.", "r²SCAN can give a metal moments that are too large, or that the real one lacks, and can choose the wrong order."], "caution": "Some of these results are doubtful; see the notes after them.", "values": {"formation_energy_eV_per_atom": -0.224, "energy_above_hull_meV_per_atom": 44, "cohesive_energy_eV_per_atom": 3.48, "band_gap_eV": 0.0, "states_at_fermi_level_per_eV_per_atom": 0.51, "unenhanced_sommerfeld_coefficient_mJ_per_K2_per_mol_of_atoms": 1.21, "density_g_per_cm3": 9.51, "volume_Å3_per_atom": 15.53, "magnetic_order": "antiferromagnetic", "kind_of_order_is_decided_in_this_method": true, "net_moment_μB_per_formula_unit": 0.0, "formation_energy_with_spin_orbit_eV_per_atom": -0.223, "band_gap_with_spin_orbit_eV": 0.0, "states_at_fermi_level_with_spin_orbit_per_eV_per_atom": 0.51, "dimensions_of_bonding": 3, "is_polar": false, "nearest_neighbours_Å": {"Zn–Zn": 2.53, "Ta–Zn": 2.98, "Zr–Zn": 2.98}, "neighbours": {"Zr": "12 Zn at 2.98 Å and 4 Ta at 3.12 Å", "Ta": "12 Zn at 2.98 Å and 4 Zr at 3.12 Å", "Zn": "6 Zn (3 at 2.53 and 3 at 2.55 Å), 3 Ta at 2.98 Å and 3 Zr at 2.98 Å [icosahedron]"}, "lowest_mixture_of_other_formulas": [{"formula": "TaZn2", "space_group": "P6_3/mmc", "share_of_atoms": 0.5, "formation_energy_eV_per_atom": -0.16, "structure_is_from": "the Materials Project"}, {"formula": "ZrZn2", "space_group": "Fd-3m", "share_of_atoms": 0.5, "formation_energy_eV_per_atom": -0.374, "structure_is_from": "the Materials Project"}], "energy_above_that_mixture_meV_per_atom": 44}, "structure": {"cell": {"a": 7.197}, "sites": [["Zr", "4a", 0, 0, 0], ["Ta", "4c", 0.25, 0.25, 0.25], ["Zn", "16e", 0.6245, 0.6245, 0.6245]], "relaxed_in": "r²SCAN", "before_relaxation": {"source": "a calculated one from the Alexandria database", "space_group": "F-43m", "cell": {"a": 7.257}, "sites": [["Zr", "4a", 0, 0, 0], ["Ta", "4c", 0.25, 0.25, 0.25], ["Zn", "16e", 0.6246, 0.6246, 0.6246]]}}, "notes_on_the_results": {"notes": ["In its magnetic order, a distortion strains the crystal by up to 0.8% and shifts atoms by up to 0.02 Å, which is averaged out in the structure that is given."]}, "run_times": {"relaxation_and_ground_state": ["The learned potential PET-MAD, first guess at the structure, which DFT may not use (6 atoms): 14 s on 4 vCPUs (AMD EPYC).", "r²SCAN single point, 11 runs: from 6 s (6 atoms, 5×5×5 k-mesh, spin-polarised) to 38 s (12 atoms, 216 k-points, spin-polarised, light settings) on 4 vCPUs (AMD EPYC), summing to 3.0 min.", "r²SCAN single point, 3 runs (spin-polarised): from 13 s (24 atoms, 108 k-points, light settings) to 19 s (12 atoms, 500 k-points) on 16 vCPUs (AMD EPYC), summing to 51 s.", "r²SCAN relaxation (6 atoms, 432 k-points, spin-polarised, 4 steps): 18 s on 4 vCPUs (AMD EPYC).", "r²SCAN relaxation, 4 runs (12 atoms, spin-polarised): from 21 s (242 k-points, 5 steps) to 24 s (216 k-points, 4 steps) on 16 vCPUs (AMD EPYC), summing to 92 s.", "r²SCAN single point with band energies (12 atoms, 500 k-points, bands at 150 k-points, spin-polarised): 30 s on 16 vCPUs (AMD EPYC).", "r²SCAN single point with density of states (12 atoms, 108 k-points, 864-point k-mesh for the density of states, spin-polarised): 20 s on 16 vCPUs (AMD EPYC).", "r²SCAN+SOC single point with density of states (12 atoms, 108 k-points, 864-point k-mesh for the density of states): 78 s on 16 vCPUs (AMD EPYC).", "Together these used 86 vCPU-minutes."]}}